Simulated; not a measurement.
{"formula": "Ba2UNbO6", "space_group": "C2/m", "property": "orbital make-up of the electronic states", "method": {"name": "r²SCAN+U (U = 1 eV on uranium), with Löwdin's projections of the states", "program": "dft", "known_error": "We haven't tested it with a U on an f shell, and without a U another choice of orbitals often changes a share by 10 to 60% of itself, and typically moves a centre by 0.1 eV, or by 0.3 for an early metal's d and 0.7 for a metal's p."}, "notes": ["The DFT code projects the states on free atoms' orbitals, made orthogonal by Löwdin's method, and our own script averages over energy, so counts and shares are approximate.", "A shell's centre is the mean energy of the middle 80% of its filled states, over all its element's atoms, and its marks are the means around their 10% and 90% points. Its count includes its share of the bonds, so a formally empty shell has one too.", "What a shell has below the lowest energy that is counted, as in the 2s bands of N, O and F, is left out, so its count can be short.", "Energies are from the Fermi level, and states are counted down to −12 eV, or −17 for Ba 5p. A shell may have gaps between its marks, so its centre is a mean and needn't be a level. Weight in a distant band can pull a mark far out, and the centre too.", "The U lowers the filled states of the shell that it acts on and raises the empty ones, so these figures depend on its size.", "In reality the 5f states of U are much changed by spin–orbit coupling and by correlation, which are left out, so their figures are only a rough guide.", "Densities of states are of both spins, and are converged to about 5%, except beside narrow peaks and in dips. Those at the Fermi level are averaged over about 0.1 eV, so beside a steep edge they take in its tail.", "The rest of the states lies in shells that aren't named, such as most elements' outer s, or in no orbital, as between the atoms. Most metals' empty p shells aren't projected on, so their neighbours' counts and shares take in part of that weight.", "The empty d shell of Ba is projected on for the shares, and not for the counts.", "The d shells of Ba and U are wide enough to take in part of the neighbours' states, so their weight in the filled states and at the Fermi level can be too high.", "These states are calculated without spin–orbit coupling, which would split Ba 5p.", "The remaining notes are on the crystal's structure and ground state.", "The ground state's moments on uranium are the spins alone, without the orbital moments that spin–orbit coupling brings. The real moments on uranium, and their order, may be quite different, or they may vanish.", "r²SCAN+U can choose the wrong magnetic order, or give one to a crystal that really has none."], "caution": "The crystal's structure or ground state is in some doubt; see the notes after the results.", "values": {"filled_shells": {"Ba 5p": {"electrons_per_atom": 5.9, "centre_eV": -14.58, "lower_mark_eV": -14.8, "upper_mark_eV": -13.9}, "U 6d": {"electrons_per_atom": 1.6, "centre_eV": -6.12, "lower_mark_eV": -7.5, "upper_mark_eV": -2.8}, "U 5f": {"electrons_per_atom": 2.8, "centre_eV": -2.29, "lower_mark_eV": -5.6, "upper_mark_eV": -0.8}, "Nb 4d": {"electrons_per_atom": 2.8, "centre_eV": -5.52, "lower_mark_eV": -7.4, "upper_mark_eV": -0.2}, "O 2p": {"electrons_per_atom": 4.9, "centre_eV": -5.51, "lower_mark_eV": -7.1, "upper_mark_eV": -4.3}}, "states_at_the_fermi_level_per_eV_per_atom": 0.27, "mean_states_per_eV_per_atom_in_ranges_from_the_fermi_level": {"−1.5 to 0 eV": 0.2, "−0.3 to 0 eV": 0.24, "0 to 0.3 eV": 0.3, "0 to 1.5 eV": 0.52}, "shares_at_the_fermi_level_percent": {"Nb 4d": 54, "U 5f": 20, "O 2p": 10, "U 6d": 7, "Ba 5d": 5, "the rest": 3}, "states_at_the_fermi_level_per_eV_per_atom_of_its_element": {"Ba 5d": 0.07, "U 6d": 0.19, "U 5f": 0.55, "Nb 4d": 1.47, "O 2p": 0.046}}, "structure": {"cell": {"a": 10.436, "b": 6.017, "c": 6.093, "beta": 125.15}, "sites": [["Ba", "4i", 0.2477, 0, 0.7439], ["U", "2a", 0, 0, 0], ["Nb", "2d", 0, 0.5, 0.5], ["O", "4i", 0.2613, 0, 0.2205], ["O", "8j", 0.0234, 0.2607, 0.2867]], "relaxed_in": "r²SCAN+U (U = 1 eV on uranium)", "starting_structure": "a calculated one, made by putting other elements into a structure from the Materials Project or the Crystallography Open Database and relaxing it with the learned potential PET-OMat"}, "ground_state": {"method": "r²SCAN+U", "program": "dft", "energy_above_hull_meV_per_atom": 51, "magnetic_order": "ferromagnetic"}, "notes_on_the_results": {"notes": ["Within 1.5 eV of the Fermi level the density of states, per eV and atom and averaged over about 0.1 eV, is highest (0.81) at the upper end of that range. Unaveraged, it is under 0.002, as in a gap or a very light band, from about −0.83 to −0.58 eV.", "The remaining notes are on the crystal's structure and ground state.", "The electrons with a U may settle in several states, and this is the lowest that a search found in this cell.", "The crystal comes out as a metal with its U, which suits insulators: a U favours moments, and an order of charges or orbitals that would open a gap can be missed."]}, "run_times": {"this_property": ["r²SCAN+U single point with density of states, 2 runs (10 atoms, 8×8×8 k-mesh, 15×15×15 k-mesh for the density of states, spin-polarised): 80 s to 2.5 min each on 16 vCPUs.", "Of these, the runs added for the analysis of the shells (methods run: r²SCAN+U) used 39 vCPU-minutes.", "Of these, the runs added for the analysis of the Fermi level (methods run: r²SCAN+U) used 21 vCPU-minutes.", "A calculation may also rest on runs that weren't added for it."]}}